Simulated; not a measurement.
{"formula": "La4PtTe3", "space_group": "Cmmm", "property": "Bader charges", "method": {"name": "r²SCAN+rVV10, with Bader's analysis of the density", "program": "our DFT code", "known_error": "In our tests on over 100 crystals, our DFT code's and VASP's mean charges of an element differed by 0.01 e in the median, and by about 0.3 e at most, in perchlorates, where our DFT code's match a calculation with all the electrons."}, "notes": ["Sites are numbered by element in the order of the structure's list, and are given only where an element's atoms differ by 0.05 e or more.", "A Bader charge is not an oxidation state: in a salt it's usually smaller, and in an alloy it also counts how the atoms share the space.", "Our own script averages the atoms' charges, and gives any maximum of the density on a bond between two like atoms of a non-metal or metalloid to those atoms.", "Electrons between the atoms, as in an electride, count as an atom's unless the density has a maximum there.", "The values leave out spin–orbit coupling."], "structure": {"cell": {"a": 9.21, "b": 12.934, "c": 4.372}, "sites": [["La", "4g", 0.285, 0, 0], ["La", "4j", 0, 0.2552, 0.5], ["Pt", "2c", 0.5, 0, 0.5], ["Te", "2d", 0, 0, 0.5], ["Te", "4e", 0.25, 0.25, 0]], "relaxed_in": "r²SCAN+rVV10", "starting_structure": "a calculated one from the Alexandria database"}, "values": {"mean_charges_e": {"La": 1.55, "Pt": -2.07, "Te": -1.37}, "charges_of_unlike_sites_e": {"Te1": -1.32, "Te2": -1.4}, "mean_basin_volumes_Å3": {"La": 24.0, "Pt": 37.9, "Te": 42.2}}, "ground_state": {"method": "r²SCAN+rVV10", "program": "our DFT code", "energy_above_hull_meV_per_atom": 29, "magnetic_order": "none"}, "run_times": {"this_property": ["Our DFT code, r²SCAN+rVV10 single point with Bader charges (8 atoms, 336 k-points): 13 s on 16 vCPUs (AMD EPYC)."]}}